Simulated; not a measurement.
{"property": "binding of a point defect to a dislocation", "host": "Si", "host_structure": "diamond-cubic", "dislocation": "perfect 60° dislocation", "burgers_vector": "1/2⟨110⟩, 3.85 Å long", "line": "⟨110⟩", "glide_plane": "{111}", "form": "glide set, with a 5/7 ring and its core atoms paired along the line (rings as seen along the line)", "defect": "interstitial Ti", "series": ["Interstitials at the perfect 60° dislocation (glide set) in Si, by defect", "Interstitial Ti at the dislocations of Si, by dislocation", "Interstitial Ti at the perfect 60° dislocation (glide set) in diamond-cubic elements, by host"], "definition": "The defect's energy in the perfect crystal less that at its best place found at the core, each over the same cell without it, so that a positive value means attraction. The defect is defined by the atoms added and removed, and may take any shape. The main value has the Fermi level at the middle of each method's own gap, and on each side the charge that HSE06 makes stable there, among those found. The cores' own bands keep their filling.", "cell": "A periodic cell of 576 atoms, 15.4 Å long along the line, has two straight dislocations of opposite sign. Each lies 18 Å from the nearest other, and the cell was strained to cancel its mean stress, except along the line. They were begun undissociated, and the cell is too small for widely split partials. One dislocation takes the defect.", "method": "Plane-wave PAW DFT in our DFT code, at 0 K, with no vibrations or spin–orbit coupling. Every run has a cutoff of 330 eV (the middle of its fade, and below the program's default for many elements) and Gaussian smearing of 0.01 eV. r²SCAN relaxed the structures, at its own lattice. The values in HSE06 and a dielectric-dependent r²SCAN hybrid (8.5% exact exchange, which is 1/ε∞ in r²SCAN) are single points on those. Each supercell's energy follows our DFT code's search for lower electronic states, magnetic ones included. The reference is a perfect supercell of 576 atoms with the same length along the line. Forces are under 0.02 eV/Å, at the k-point (¼, ¼, ¼). Charged cells have Kumagai and Oba's correction, with r²SCAN's static permittivity (a mean of 11.7), and the two cells are aligned by the potential at the atoms farthest from the cores. A charge counts only where our own test finds its carriers bound to the defect, and not spread through the cell or along a core. A carrier that only a hybrid's own relaxation would trap is missed.", "search": "At the core the learned potential PET-MAD made 96 relaxations, from unlike hollows and other places and from random leaps. At each charge of the main search another learned potential relaxed 76 starts. In 144 more in all, the interstitial had changed places with a near atom. DFT relaxed 17 structures: the lowest of those, and at other charges its own lowest, and some for their likeness to the crystal's best. The perfect crystal was searched likewise, with 4 in DFT.", "known_errors": "This kind of calculation missed its small check against measurements. In Si, r²SCAN binds neutral O 44% and neutral B 90% more strongly than measured, and neutral Au 53% more weakly, though measurements average over sites. A weaker check of sites, mostly against images of nitride alloys, passed with 9 of 10: in eight cases in GaN, AlN and diamond (four from one experiment) r²SCAN puts the solute on the observed side of the core, as its size alone would, and in GaN it picks the dislocation that gathers more Al, but not the one that gathers more Mg. Binding energies in other hosts, and the charge levels, are unchecked. In 15 repeats, a cell with 1.8 times the atoms changed r²SCAN's binding by 0.025 eV (3%) on average, and by up to 0.08 eV (20%) for a charged dopant in GaAs. In 5, a longer line changed it by 0.016 eV (1%) on average. In 29 random cases, two searches from different seeds, one twice as wide and neither with exchanges of atoms, gave main values within 0.05 eV in 25. For a vacancy and an interstitial in SiC they differed by 0.6 and 0.7 eV (19 and 66%). In 6 cases the energy at some charge differed by over 0.1 eV, so the other charges and the levels are less sure. On 67 bindings in 14 semiconductors, r²SCAN in VASP differed by 0.024 eV (2%) on average, and at most by 0.18 eV (43%), for Cu in InP. That leaves out five in which VASP ended in another spin state, and those in which it gave no value. In 58 tests of r²SCAN, PBEsol and RPBE on small cells, these settings gave forces within 0.5% of those at 600 eV with the default cores.", "doubts": ["Some of these results are doubtful; see the notes after them."], "charge": {"at_the_core": 1, "in_the_perfect_crystal": 1}, "binding_energy_eV": {"r²SCAN": 0.36, "HSE06": 0.29, "dielectric-dependent r²SCAN hybrid": 0.32}, "agreement": "All find attraction. They span 0.07 eV, or 22% of their mean size.", "by_charge": {"+2": {"r²SCAN at the core": "9 Si at 2.53–3.01 Å, 2.0 μB, but not stable while the clean core is neutral, so the core itself may hold these carriers", "r²SCAN in the perfect crystal": "10 Si at 2.47–2.81 Å, 2.0 μB, and metastable, as freeing carriers to a band gains 0.09 eV"}, "+1": {"r²SCAN at the core": "9 Si at 2.50–3.10 Å, 1.0 μB", "r²SCAN in the perfect crystal": "10 Si at 2.47–2.77 Å, 3.0 μB", "binding_eV": {"r²SCAN": 0.36, "HSE06": 0.29}}, "0": {"r²SCAN at the core": "10 Si at 2.38–2.94 Å, 2.0 μB, but not stable while the clean core is neutral, so the core itself may hold these carriers", "r²SCAN in the perfect crystal": "10 Si at 2.45–2.79 Å, 2.0 μB"}, "−1": {"r²SCAN at the core": "not calculated", "r²SCAN in the perfect crystal": "10 Si at 2.45–2.77 Å, 1.0 μB, and metastable, as freeing carriers to a band gains 0.06 eV"}, "−2": {"r²SCAN at the core": "leaves electrons in a band", "r²SCAN in the perfect crystal": "not calculated"}}, "charge_levels": {"about": "Transitions between the charges that count, in eV above the perfect crystal's valence edge, so with no shallow, hydrogen-like ones. HSE06 has only the charges that r²SCAN makes stable in or near its gap, at the core or in the crystal. The core's are given only within the window in which the clean core stays neutral, as judged by the clean array's bands and by opening a bond to trap two carriers.", "r²SCAN": {"crystal's_gap": 0.77, "in_the_perfect_crystal": {"+1/0": 0.69}, "window": [0.21, 0.34], "at_the_core": "none found", "binding_eV_with_the_Fermi_level_at_the_window's_ends": [0.36, 0.36]}, "HSE06": {"crystal's_gap": 1.15, "in_the_perfect_crystal": {"+2/+1": 0.14, "+1/0": 1.07}, "window": [0.23, 0.73], "at_the_core": "none found", "binding_eV_with_the_Fermi_level_at_the_window's_ends": [0.3, 0.29]}}, "by_place": {"about": "r²SCAN's binding at each unlike place that it relaxed, with the charge +1 there and in the perfect crystal.", "columns": ["x from the core's middle (Å)", "y", "the clean site's volume (% over the crystal's)", "nearest atoms", "binding (eV)"], "rows": [[0.7, -2.1, 7.1, "9 Si at 2.50–3.10 Å, with 1 μB, for 3 in the crystal", 0.36], [3.9, 0.8, -0.6, "10 Si at 2.37–2.93 Å, with 1 μB, for 3 in the crystal", 0.31], [0.7, -2.0, 6.7, "9 Si at 2.51–2.98 Å", 0.29], [0.7, -2.0, 8.6, "10 Si at 2.50–3.03 Å", 0.22], [1.8, -5.4, 5.9, "10 Si at 2.48–2.90 Å", 0.16], [-3.1, 4.1, -4.1, "10 Si at 2.41–2.81 Å", 0.13], [-3.1, -2.2, 5.4, "10 Si at 2.46–2.99 Å", 0.0], [-3.2, -2.3, 4.1, "9 Si at 2.43–2.96 Å", 0.0], [-1.0, 5.0, -6.1, "10 Si at 2.39–2.86 Å", -0.18]]}, "structures_in_r²SCAN": {"about": "Of the main states. Atoms are given in Å from the guest, with z along the line, and at the core y normal to {111}. The crystal's nearest neighbours are 2.36 Å apart. An interstitial's clean site is the six nearest atoms of the clean cell. A Löwdin charge depends on its basis, and suits only a comparison of the two places.", "clean_core": {"period_ang": 7.7, "in_7.70_ang_of_line": {"rings_of_3_4_5_or_7_atoms": {"5": 5, "7": 6}, "atoms_without_their_four_usual_neighbours": {}}, "shortest_and_longest_bonds_ang": {"Si–Si": [2.28, 2.54]}, "least_and_greatest_bond_angle_deg": [91, 138]}, "at_the_core": {"ang_from_the_core's_middle": 2.2, "side": "away from the extra half-plane (stretched)", "clean_site's_Voronoi_volume_percent_over_the_crystal's": 7.1, "electron's_potential_energy_at_the_clean_site_over_the_far_atoms'_eV": -0.28, "nearest_atoms": "9 Si at 2.50–3.10 Å", "host_atoms_that_moved_over_0.3_bonds": 0, "Lowdin_charge_e": 0.75, "moment_added_to_the_cell_muB": 1.0, "guest's_Hirshfeld_moment_muB": 0.76, "charge_correction_eV": 0.06, "atoms": ["Ti 0.00 0.00 0.00", "Si 1.52 -0.76 1.84", "Si 1.26 -0.91 -2.07", "Si -1.41 -1.61 1.47", "Si 1.13 2.47 -0.03", "Si -1.21 2.60 0.19", "Si -2.69 -0.92 -0.47", "Si 2.46 -1.72 -0.14", "Si -1.29 -1.57 -2.28", "Si 1.78 1.48 -2.06", "Si 2.09 1.51 1.90", "Si -3.09 1.43 -0.61", "Si -1.23 2.64 2.62"]}, "in_the_perfect_crystal": {"nearest_atoms": "10 Si at 2.47–2.77 Å", "host_atoms_that_moved_over_0.3_bonds": 0, "Lowdin_charge_e": 0.51, "moment_added_to_the_cell_muB": 3.0, "guest's_Hirshfeld_moment_muB": 1.41, "charge_correction_eV": 0.07, "atoms": ["Ti 0.00 0.00 0.00", "Si 1.16 -0.83 -2.02", "Si 1.16 -0.82 2.02", "Si 0.00 2.47 0.00", "Si -2.33 -0.82 0.00", "Si 1.13 1.60 -1.96", "Si 1.13 1.60 1.96", "Si -1.13 -1.60 -1.96", "Si -2.26 1.60 0.00", "Si 2.26 -1.60 0.00", "Si -1.13 -1.60 1.96"]}}, "notes_on_the_results": {"doubts": ["In r²SCAN the clean cell would itself take up charge at that Fermi level, so the neutral line isn't the true reference there."]}, "run_times": ["r²SCAN relaxation of the host alone in the dipole's cell, with a search for lower electronic states, in our DFT code (576 atoms): 521 s on 32 vCPUs (Intel Xeon).", "a search of a defect's sites and shapes, with the learned potential PET-MAD, 2 runs (576 atoms): 263 to 367 s each on 16 vCPUs (AMD EPYC).", "r²SCAN relaxation of the defect in the dipole's cell, with a search for lower electronic states, in our DFT code, 17 runs (577 atoms): 50 to 136 s each on one H100.", "relaxations with a learned potential, and not DFT, 16 runs (577 atoms): 3 to 25 s each on one shared H100.", "HSE06 single point of the defect in the dipole's cell, with a search for lower electronic states, in our DFT code, 4 runs (577 atoms): 88 to 204 s each on one H100.", "HSE06 single point of the host alone in the dipole's cell, with a search for lower electronic states, in our DFT code (576 atoms): 46 s on one H200.", "r²SCAN relaxation of carriers that the clean core traps, in the dipole's cell, with a search for lower electronic states, in our DFT code, 2 runs (576 atoms): 480 to 506 s each on 32 vCPUs (AMD EPYC).", "dielectric-dependent r²SCAN hybrid single point of the defect in the dipole's cell, with a search for lower electronic states, in our DFT code (577 atoms): 106 s on one H100.", "dielectric-dependent r²SCAN hybrid single point of the host alone in the dipole's cell, with a search for lower electronic states, in our DFT code (576 atoms): 60 s on one H200.", "r²SCAN relaxation of the host alone in the perfect supercell, with a search for lower electronic states, in our DFT code (576 atoms): 321 s on 32 vCPUs (AMD EPYC).", "r²SCAN relaxation of the defect in the perfect supercell, with a search for lower electronic states, in our DFT code, 4 runs (577 atoms): 51 to 56 s each on one H100.", "HSE06 single point of the defect in the perfect supercell, with a search for lower electronic states, in our DFT code, 4 runs (577 atoms): 58 to 256 s each on one H100.", "HSE06 single point of the host alone in the perfect supercell, with a search for lower electronic states, in our DFT code (576 atoms): 47 s on one H100.", "dielectric-dependent r²SCAN hybrid single point of the defect in the perfect supercell, with a search for lower electronic states, in our DFT code (577 atoms): 71 s on one H100.", "dielectric-dependent r²SCAN hybrid single point of the host alone in the perfect supercell, with a search for lower electronic states, in our DFT code (576 atoms): 56 s on one H200."]}